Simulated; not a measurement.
{"formula": "Co3InSnS2", "space_group": "R-3m", "property": "lattice thermal conductivity", "of": {"temperature_K": 600}, "method": {"name": "the phonons' Boltzmann equation with three-phonon, four-phonon and isotope scattering, and wave-like tunnelling between branches, on forces from r²SCAN", "program": "The DFT code, phono3py 4.13 and FourPhonon 1.3, with our own scripts for the force constants", "known_error": "In our test of r²SCAN near 300 K on 44 crystals that are bonded in three dimensions, it lay typically 13% above single crystals' measured values and 50% above polycrystals', and one in ten was off by a factor of 2."}, "notes": ["The crystal is taken as perfectly ordered, and any mixing of its elements on one kind of site, as in a solid solution, would usually lower the conductivity, and greatly if their masses differ widely.", "The conductivity is a mean over directions, for the perfect lattice as it is at 0 K, whether or not that survives to this temperature.", "The force constants were fitted to the forces in 114 randomly displaced supercells, without the long-range forces of Born charges, for which the crystal's gap in r²SCAN is too narrow.", "The strongest bonds set the cubic forces' share, which says little of a loosely held atom.", "The carriers' medians are weighted by the heat that each mode carries, and that of the free path needn't be the product of the other two. These medians follow whichever modes still carry the heat, so more scattering can raise them.", "Branches are counted from the lowest at each wavevector.", "The phonons' mesh has 1,815 wavevectors, and a listed mode's share of the heat is that of all its equivalent wavevectors together. The modes nearest Γ also stand for the longer waves that the mesh misses, so their shares, and those of the lowest frequencies, depend on the mesh. The four-phonon rates are sampled at random, so the lifetime and share of a mode that is scattered mostly that way can be far off.", "Tunnelling between branches is in the conductivity, and is left out of the shares of the heat and of the medians.", "The grains' walls are taken to scatter every phonon. The values by axis within one grain have the bulk crystal's tunnelling.", "Wavevectors q are in the reciprocal axes of the conventional cell.", "The values leave out spin–orbit coupling.", "The remaining notes are on the crystal's structure and ground state.", "r²SCAN puts the magnetic metals Cr, Fe and Co too low in energy beside many of their compounds, so this crystal's energy above the hull may be too high."], "caution": "The crystal's structure or ground state is in some doubt; see the notes after the results.", "values": {"conductivity_W_per_m_K": 2.6, "conductivity_by_axis_W_per_m_K": {"a": 3.0, "b": 3.0, "c": 1.7}, "isotopically_pure_conductivity_W_per_m_K": 2.6, "conductivity_in_100_nm_grains_W_per_m_K": 2.2, "conductivity_by_axis_within_one_100_nm_grain_W_per_m_K": {"a": 2.6, "b": 2.6, "c": 1.4}, "frequency_below_which_heat_is_carried_in_100_nm_grains_cm-1": {"50%": 110, "90%": 236}, "percent_of_heat_by_the_lowest_three_branches_in_100_nm_grains": 44, "lattice_thermal_diffusivity_mm2_per_s": 0.99, "isochoric_heat_capacity_MJ_per_m3_K": 2.62, "heat_carriers": {"median_free_path_nm": 6.3, "median_speed_km_per_s": 2.5, "median_lifetime_ps": 2.8, "percent_of_heat_capacity_that_carries_half_the_heat": 2.2}, "frequency_below_which_heat_is_carried_cm-1": {"50%": 87, "90%": 232}, "percent_of_heat_by_frequency_cm-1": {"0 to 50": 31, "50 to 100": 23, "100 to 150": 22, "150 to 200": 10, "200 to 250": 8, "250 to 300": 1, "300 to 350": 3, "over 350": 3}, "percent_of_heat_by_branch": {"1": 8, "2": 21, "3": 23, "4": 6, "5": 4, "6": 11, "7 to 21": 27}, "modes_that_carry_the_most_heat": [{"branch": 3, "at": "q = (1/11, 0, 0)", "equivalent_wavevectors": 6, "frequency_cm-1": 37, "speed_km_per_s": 5.4, "lifetime_ps": 19, "percent_of_heat": 5.6}, {"branch": 3, "at": "q = (0, 1/11, 1/5)", "equivalent_wavevectors": 6, "frequency_cm-1": 45, "speed_km_per_s": 5.2, "lifetime_ps": 15, "percent_of_heat": 3.4}, {"branch": 2, "at": "q = (1/11, 0, 0)", "equivalent_wavevectors": 6, "frequency_cm-1": 22, "speed_km_per_s": 3.2, "lifetime_ps": 26, "percent_of_heat": 2.8}, {"branch": 3, "at": "q = (1/11, 0, 1/5)", "equivalent_wavevectors": 6, "frequency_cm-1": 41, "speed_km_per_s": 4.8, "lifetime_ps": 13, "percent_of_heat": 2.5}, {"branch": 2, "at": "q = (1/11, 0, 1/5)", "equivalent_wavevectors": 6, "frequency_cm-1": 29, "speed_km_per_s": 3.3, "lifetime_ps": 23, "percent_of_heat": 2.0}, {"branch": 1, "at": "q = (1/11, 0, 0)", "equivalent_wavevectors": 6, "frequency_cm-1": 20, "speed_km_per_s": 2.9, "lifetime_ps": 22, "percent_of_heat": 1.9}, {"branch": 3, "at": "q = (0, 0, 1/5)", "equivalent_wavevectors": 2, "frequency_cm-1": 24, "speed_km_per_s": 4.6, "lifetime_ps": 28, "percent_of_heat": 1.5}, {"branch": 3, "at": "q = (1/11, 1/11, 1/5)", "equivalent_wavevectors": 12, "frequency_cm-1": 65, "speed_km_per_s": 4.5, "lifetime_ps": 5.4, "percent_of_heat": 1.5}], "heat_capacity_weighted_anharmonic_linewidth_percent_of_frequency": 3.8, "that_linewidth_without_four_phonon_scattering_percent": 1.8, "cubic_forces_at_classical_thermal_displacements_percent_of_harmonic": 24, "four_phonon_percent_of_heat_carrying_phonons_scattering": 19, "tunnelling_percent_of_conductivity": 8}, "structure": {"cell": {"a": 5.252, "c": 13.528}, "sites": [["Co", "9d", 0.5, 0, 0.5], ["In", "3a", 0, 0, 0], ["Sn", "3b", 0, 0, 0.5], ["S", "6c", 0, 0, 0.279]], "relaxed_in": "r²SCAN", "starting_structure": "a calculated one from the Materials Project"}, "ground_state": {"method": "r²SCAN", "program": "dft", "energy_above_hull_meV_per_atom": 34, "magnetic_order": "none"}, "notes_on_the_results": {"notes": ["The conductivity would be 31% higher without four-phonon scattering, and 1% higher in the relaxation-time approximation.", "Our own correction for the longest sound waves, which phono3py's mesh samples poorly, gives 9% of the conductivity.", "Tunnelling isn't calculated again for the mean values without four-phonon scattering, with one isotope of each element and in grains, but is held at 0.21 W/(m K).", "By the fitted force constants, the lowest optical mode at Γ is 68 cm⁻¹, moving the atoms mostly along c, with 75% of its kinetic energy on Sn and 13% on Co; and the lowest mode of the waves that double the cell, at q = (0, 1/2, 1), is 43 cm⁻¹, with 72% of its kinetic energy on Sn and 22% on In.", "A separate calculation of its harmonic spectrum, by frozen waves, found no imaginary mode at its own wavevectors.", "The remaining notes are on the crystal's structure and ground state.", "In r²SCAN, a gap as narrow as this crystal's is often half the real one, or less."]}, "run_times": {"this_property": ["Drawing of randomly displaced supercells: 1 s on 4 vCPUs (AMD EPYC).", "r²SCAN single point, 118 runs: from 13 s (21 atoms, 50 k-points) to 50 s (35 atoms, 80 k-points) on 16 vCPUs, summing to 48 min.", "phono3py and FourPhonon, phonon Boltzmann transport with three-phonon scattering and randomly sampled four-phonon processes, after a fit of force constants to given forces (7 atoms, 1,815 three-phonon q-points): 3.0 min on 16 vCPUs (Intel Xeon).", "Together these used 14 vCPU-hours."]}}